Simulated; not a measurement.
{"subject": "Diffusion of Te along the Σ3 (112)[1-10] symmetric tilt boundary of Mo (bcc)", "series": ["Solutes and the host's own atoms diffusing along the Σ3 (112)[1-10] symmetric tilt boundary of Mo (bcc), in which the moving element changes", "Diffusion of Te along grain boundaries of Mo (bcc), in which the boundary changes", "Diffusion of Te along the Σ3 (112)[1-10] symmetric tilt boundary of metals, in which the host changes"], "method": "Plane-wave PAW r²SCAN, at a cutoff of 450 eV, with no spin–orbit coupling, zero-point energy, tunnelling or entropy. The periodic cell has 120 sites and one defect, 8.9 Å from its images. Its size is fixed, as are the atoms at its second boundary, 12.9 Å away. The perfect crystal's cell has 128 sites, and meshes that are about as dense. A learned potential proposed the defect's forms and the hops between them, some of several atoms at once, within about 4.5 Å of the boundary. An optimiser of ours then relaxed on r²SCAN's forces the forms that might be lowest, and the forms and saddles of the lowest routes, aiming at 0.03 eV/Å, on 6 k-points and with a Gaussian smearing of 0.25 eV. Those runs had no spin. It passed by those of the host's hops that the potential, corrected by the case's DFT results, put about 0.3 eV or more under their route's top. Hops in which atoms pass from site to site in a ring round the cell were left out. Each relaxed hop was traced from end to end, in steps that move no atom by more than about 1 Å, so a short one may have no points but its ends and its top. No frequencies were calculated. Each energy is a single point on 30 k-points, with a search for lower electronic states, extrapolated from a smearing of 0.15 eV. There the program solves a few k-points and interpolates to the rest, and the search's trials take a coarser mesh. The other methods are such single points on r²SCAN's deciding structures, on 30 k-points, scaled to their own volume of Mo: PBEsol (300 eV, lengths × 0.9932) and RPBE (300 eV, lengths × 1.008). Lengths, charges and moments are r²SCAN's. A route is a chain of hops that carries Te on without end, at least partly along the named direction, and its migration barrier is its highest point over that defect's lowest form. A guest and its vacancy or extra atom travel together, within about half the cell's width, so routes on which they part are left out. Each activation energy counts from the lowest state in its own cell, so where the boundary binds the mover it can have a higher one than the crystal and still carry more. An activation energy adds the cost of forming that defect from the lowest state of Te in the same cell, with the host's atoms taken from or given to the perfect crystal.", "known_errors": "In random cases without a gap, a second search, twice as hard and on another potential, changed the easiest direction's value by 0.03 eV on average (2% of the mean value), and by over 0.1 eV in 4 of 32, and the other direction's by 0.02 eV on average (1% of the mean value), and by over 0.1 eV in 3 of 32. In tests, mostly of metals' grain boundaries, a new search in a cell of about twice the area changed the easiest direction's value by 0.15 eV on average (8% of the mean value), and by over 0.1 eV in 7 of 12, and the other direction's by 0.13 eV on average (6% of the mean value), and by over 0.1 eV in 3 of 11. One ordered boundary or interface at 0 K isn't a real one, which is more disordered and has many routes.", "lab_check": "This sort missed its lab check, of activation energies in metals. Differences between guests in one metal were off by 0.41 eV, or 148% of their measured size. Differences between metals' self-diffusion were off by 0.50 eV, or 54% of their measured size. Most guests' measurements are of the triple product, which includes segregation, and were compared with the route's top over the guest in the perfect crystal. The median of three of our higher-energy boundaries stood for a polycrystal. Each was taken in its easiest direction, though a real polycrystal needs the harder ones too.", "clean_boundary": {"method": "r²SCAN", "crystal": "bcc", "sigma": 3, "disorientation_deg": 60.0, "energy_J_m2": 0.627, "excess_volume_A": 0.07, "work_of_separation_J_m2": 5.64, "roomiest_hole_radius_A": 1.95, "roomiest_hole_radius_in_the_bulk_A": 1.76, "repeat_in_coincidence_cells": 1, "found_by": "A search of 3,682 trials on interatomic potentials, ranked by the learned PET-MAD, varied the grains' slide, the boundary's number of atoms and its repeat, at the crystal's composition. r²SCAN relaxed the lowest candidates, and this is the lowest of those that ended soundly, or the simplest that ties with it."}, "in_the_perfect_crystal": [{"defect": "Te on a site", "searched": {"PET-MAD": {"starts": 5, "forms": 1}, "r²SCAN": {"forms": 1}}, "forms": [{"form": "A", "Te": {"neighbours_A": {"Mo": [2.79, 2.79, 2.79, 2.79, 2.79, 2.79, 2.79, 2.79, 3.17, 3.17, 3.17, 3.17, 3.17, 3.17]}, "next_atom_beyond_those_A": 4.47, "Voronoi_volume_A3": 16.5, "from_the_nearest_Mo_site_A": 0.0, "Bader_charge_e": -0.68}, "over_the_lowest_form_eV": {"r²SCAN": 0.0}}], "lowest_form_over_the_lowest_state_of_Te_here_eV": {"r²SCAN": 0.0, "PBEsol": 0.0, "RPBE": 0.0}}, {"defect": "Te in place of Mo, with one Mo vacancy", "searched": {"PET-MAD": {"starts": 25, "forms": 6, "paths": 15}, "r²SCAN": {"forms": 2, "paths": 2, "further_tops_looked_at": 1}}, "forms": [{"form": "A", "Te": {"neighbours_A": {"Mo": [2.73, 2.73, 2.73, 2.88, 2.88, 2.89, 3.0, 3.0, 3.01, 3.01, 3.33, 3.33, 3.34]}, "next_atom_beyond_those_A": 4.21, "Voronoi_volume_A3": 18.7, "from_the_nearest_Mo_site_A": 0.29, "Bader_charge_e": -0.63}, "emptiest_Mo_site_before_it_was_emptied": {"neighbours_A": {"Mo": [2.73, 2.73, 2.73, 2.73, 2.73, 2.73, 2.73, 2.73, 3.15, 3.15, 3.15, 3.15, 3.15, 3.15]}, "next_atom_beyond_those_A": 4.46, "Voronoi_volume_A3": 15.6}, "nearest_atom_to_that_site_now_A": 2.43, "Te_to_that_A": 2.43, "over_the_lowest_form_eV": {"r²SCAN": 0.0}}, {"form": "B", "Te": {"neighbours_A": {"Mo": [2.76, 2.76, 2.76, 2.76, 2.82, 2.82, 2.82, 2.82, 3.16, 3.16, 3.16, 3.17, 3.26]}, "next_atom_beyond_those_A": 4.39, "Voronoi_volume_A3": 17.0, "from_the_nearest_Mo_site_A": 0.08, "Bader_charge_e": -0.71}, "emptiest_Mo_site_before_it_was_emptied": {"neighbours_A": {"Mo": [2.73, 2.73, 2.73, 2.73, 2.73, 2.73, 2.73, 2.73, 3.15, 3.15, 3.15, 3.15, 3.15, 3.15]}, "next_atom_beyond_those_A": 4.46, "Voronoi_volume_A3": 15.6}, "nearest_atom_to_that_site_now_A": 2.7, "Te_to_that_A": 3.07, "over_the_lowest_form_eV": {"r²SCAN": 0.56}}], "lowest_form_over_the_lowest_state_of_Te_here_eV": {"r²SCAN": 2.15, "PBEsol": 2.14, "RPBE": 1.92}, "main_hops": [{"hop": 1, "between_forms": ["A", "A"], "atoms_that_move_A": [["Te", 2.14]], "Te_at_the_top": {"neighbours_A": {"Mo": [2.71, 2.71, 2.71, 2.71, 2.71, 2.71]}, "next_atom_beyond_those_A": 3.43, "Voronoi_volume_A3": 20.2, "Bader_charge_e": -0.52}, "top_over_its_two_ends_eV": {"r²SCAN": [0.62, 0.62]}, "top_over_the_lowest_form_eV": {"r²SCAN": 0.62}}, {"hop": 2, "between_forms": ["A", "B"], "atoms_that_move_A": [["Mo", 2.78]], "Mo_at_the_top": {"neighbours_A": {"Mo": [2.61, 2.63, 2.63, 2.78, 2.78], "Te": [2.7]}, "next_atom_beyond_those_A": 3.2, "Voronoi_volume_A3": 19.5, "Bader_charge_e": 0.15}, "top_over_its_two_ends_eV": {"r²SCAN": [1.94, 1.38]}, "top_over_the_lowest_form_eV": {"r²SCAN": 1.94}}], "lowest_route_in_any_direction": {"hops_in_a_repeat": 5, "repeat_A": 2.74, "highest_hop": 2, "migration_barrier_eV": {"r²SCAN": 1.94, "PBEsol": 1.8, "RPBE": 1.73}}}, {"defect": "Te as an interstitial, or on a site beside an interstitial Mo atom", "not_calculated": "The learned potential put this defect's forms, and any routes that it found, over 1 eV above another's."}], "at_the_boundary": [{"defect": "Te on a site", "searched": {"PET-MAD": {"starts": 20, "forms": 4}, "r²SCAN": {"forms": 2}}, "forms": [{"form": "A", "Te": {"height_A": 1.33, "neighbours_A": {"Mo": [2.74, 2.77, 2.77, 2.77, 2.78, 2.83, 2.83, 2.84, 3.16, 3.17, 3.17, 3.17, 3.17]}, "next_atom_beyond_those_A": 3.81, "Voronoi_volume_A3": 16.8, "from_the_nearest_Mo_site_A": 0.05, "Bader_charge_e": -0.67}, "over_the_lowest_form_eV": {"r²SCAN": 0.0}}, {"form": "B", "Te": {"height_A": 0.0, "neighbours_A": {"Mo": [2.78, 2.78, 2.78, 2.81, 2.82, 2.82, 2.83, 2.83, 3.17, 3.17, 3.18, 3.18, 3.26, 3.26]}, "next_atom_beyond_those_A": 4.45, "Voronoi_volume_A3": 17.0, "from_the_nearest_Mo_site_A": 0.05, "Bader_charge_e": -0.69}, "over_the_lowest_form_eV": {"r²SCAN": 0.02}}], "lowest_form_over_the_lowest_state_of_Te_here_eV": {"r²SCAN": 0.0, "PBEsol": 0.0, "RPBE": 0.0}}, {"defect": "Te in place of Mo, with one Mo vacancy", "searched": {"PET-MAD": {"starts": 111, "forms": 86, "paths": 229}, "r²SCAN": {"forms": 16, "paths": 13, "further_tops_looked_at": 2}}, "forms": [{"form": "A", "Te": {"height_A": 1.18, "neighbours_A": {"Mo": [2.71, 2.71, 2.71, 2.79, 2.79, 2.89, 3.07, 3.1, 3.1, 3.27]}, "next_atom_beyond_those_A": 3.6, "Voronoi_volume_A3": 19.6, "from_the_nearest_Mo_site_A": 0.91, "Bader_charge_e": -0.6}, "emptiest_Mo_site_before_it_was_emptied": {"height_A": 1.36, "neighbours_A": {"Mo": [2.69, 2.71, 2.71, 2.72, 2.73, 2.73, 2.77, 2.77, 3.13, 3.14, 3.14, 3.17, 3.17]}, "next_atom_beyond_those_A": 3.85, "Voronoi_volume_A3": 15.9}, "nearest_atom_to_that_site_now_A": 1.85, "Te_to_that_A": 1.85, "over_the_lowest_form_eV": {"r²SCAN": 0.0}}, {"form": "B", "Te": {"height_A": 1.35, "neighbours_A": {"Mo": [2.7, 2.73, 2.77, 2.77, 2.87, 2.88, 2.98, 2.98, 3.01, 3.3, 3.37, 3.37]}, "next_atom_beyond_those_A": 3.6, "Voronoi_volume_A3": 19.0, "from_the_nearest_Mo_site_A": 0.29, "Bader_charge_e": -0.62}, "emptiest_Mo_site_before_it_was_emptied": {"height_A": 1.36, "neighbours_A": {"Mo": [2.69, 2.71, 2.71, 2.72, 2.73, 2.73, 2.77, 2.77, 3.13, 3.14, 3.14, 3.17, 3.17]}, "next_atom_beyond_those_A": 3.85, "Voronoi_volume_A3": 15.9}, "nearest_atom_to_that_site_now_A": 2.44, "Te_to_that_A": 2.44, "over_the_lowest_form_eV": {"r²SCAN": 0.01}}, {"form": "C", "Te": {"height_A": 0.91, "neighbours_A": {"Mo": [2.72, 2.72, 2.77, 2.89, 2.94, 2.94, 3.0, 3.0, 3.12, 3.37, 3.37]}, "next_atom_beyond_those_A": 3.45, "Voronoi_volume_A3": 19.8, "from_the_nearest_Mo_site_A": 0.46, "Bader_charge_e": -0.59}, "emptiest_Mo_site_before_it_was_emptied": {"height_A": 1.36, "neighbours_A": {"Mo": [2.69, 2.71, 2.71, 2.72, 2.73, 2.73, 2.77, 2.77, 3.13, 3.14, 3.14, 3.17, 3.17]}, "next_atom_beyond_those_A": 3.85, "Voronoi_volume_A3": 15.9}, "nearest_atom_to_that_site_now_A": 2.27, "Te_to_that_A": 2.27, "over_the_lowest_form_eV": {"r²SCAN": 0.06}}, {"form": "D", "Te": {"height_A": 0.12, "neighbours_A": {"Mo": [2.73, 2.74, 2.78, 2.84, 2.87, 2.88, 2.97, 3.06, 3.09, 3.13, 3.31, 3.32, 3.34]}, "next_atom_beyond_those_A": 4.28, "Voronoi_volume_A3": 18.8, "from_the_nearest_Mo_site_A": 0.21, "Bader_charge_e": -0.66}, "emptiest_Mo_site_before_it_was_emptied": {"height_A": 1.36, "neighbours_A": {"Mo": [2.69, 2.71, 2.71, 2.72, 2.73, 2.73, 2.77, 2.77, 3.13, 3.14, 3.14, 3.17, 3.17]}, "next_atom_beyond_those_A": 3.85, "Voronoi_volume_A3": 15.9}, "nearest_atom_to_that_site_now_A": 2.56, "Te_to_that_A": 2.56, "over_the_lowest_form_eV": {"r²SCAN": 0.27}}, {"form": "E", "Te": {"height_A": 1.25, "neighbours_A": {"Mo": [2.69, 2.72, 2.78, 2.81, 2.86, 2.92, 2.92, 3.0, 3.01, 3.26, 3.28, 3.36]}, "next_atom_beyond_those_A": 3.77, "Voronoi_volume_A3": 18.9, "from_the_nearest_Mo_site_A": 0.23, "Bader_charge_e": -0.64}, "emptiest_Mo_site_before_it_was_emptied": {"height_A": 0.0, "neighbours_A": {"Mo": [2.73, 2.73, 2.76, 2.76, 2.77, 2.77, 2.77, 2.77, 3.17, 3.17, 3.17, 3.17, 3.19, 3.19]}, "next_atom_beyond_those_A": 4.46, "Voronoi_volume_A3": 16.2}, "nearest_atom_to_that_site_now_A": 2.54, "Te_to_that_A": 2.54, "over_the_lowest_form_eV": {"r²SCAN": 0.64}}, {"form": "F", "Te": {"height_A": 1.3, "neighbours_A": {"Mo": [2.72, 2.78, 2.78, 2.78, 2.79, 2.82, 2.83, 2.84, 3.16, 3.16, 3.18, 3.18, 3.18]}, "next_atom_beyond_those_A": 3.79, "Voronoi_volume_A3": 16.8, "from_the_nearest_Mo_site_A": 0.06, "Bader_charge_e": -0.71}, "emptiest_Mo_site_before_it_was_emptied": {"height_A": 1.36, "neighbours_A": {"Mo": [2.69, 2.71, 2.71, 2.72, 2.73, 2.73, 2.77, 2.77, 3.13, 3.14, 3.14, 3.17, 3.17]}, "next_atom_beyond_those_A": 3.85, "Voronoi_volume_A3": 15.9}, "nearest_atom_to_that_site_now_A": 2.57, "Te_to_that_A": 3.82, "over_the_lowest_form_eV": {"r²SCAN": 0.84}}, {"form": "G", "Te": {"height_A": 1.32, "neighbours_A": {"Mo": [2.74, 2.76, 2.78, 2.78, 2.78, 2.82, 2.82, 2.82, 3.15, 3.16, 3.17, 3.17, 3.17]}, "next_atom_beyond_those_A": 3.83, "Voronoi_volume_A3": 16.7, "from_the_nearest_Mo_site_A": 0.05, "Bader_charge_e": -0.66}, "emptiest_Mo_site_before_it_was_emptied": {"height_A": 1.36, "neighbours_A": {"Mo": [2.69, 2.71, 2.71, 2.72, 2.73, 2.73, 2.77, 2.77, 3.13, 3.14, 3.14, 3.17, 3.17]}, "next_atom_beyond_those_A": 3.85, "Voronoi_volume_A3": 15.9}, "nearest_atom_to_that_site_now_A": 2.54, "Te_to_that_A": 5.19, "over_the_lowest_form_eV": {"r²SCAN": 0.96}}], "lowest_form_over_the_lowest_state_of_Te_here_eV": {"r²SCAN": 1.84, "PBEsol": 1.89, "RPBE": 1.66}, "main_hops": [{"hop": 1, "between_forms": ["A", "B"], "atoms_that_move_A": [["Te", 1.56]], "Te_at_the_top": {"height_A": 1.25, "neighbours_A": {"Mo": [2.69, 2.69, 2.71, 2.78, 2.8, 2.8, 3.05, 3.22, 3.22]}, "next_atom_beyond_those_A": 3.68, "Voronoi_volume_A3": 19.9, "Bader_charge_e": -0.59}, "top_over_its_two_ends_eV": {"r²SCAN": [0.17, 0.16]}, "top_over_the_lowest_form_eV": {"r²SCAN": 0.17}}, {"hop": 2, "between_forms": ["E", "D"], "atoms_that_move_A": [["Te", 2.33]], "Te_at_the_top": {"height_A": 0.75, "neighbours_A": {"Mo": [2.58, 2.69, 2.7, 2.71, 2.81]}, "next_atom_beyond_those_A": 3.14, "Voronoi_volume_A3": 20.7, "Bader_charge_e": -0.51}, "top_over_its_two_ends_eV": {"r²SCAN": [0.44, 0.81]}, "top_over_the_lowest_form_eV": {"r²SCAN": 1.08}}, {"hop": 3, "between_forms": ["B", "F"], "atoms_that_move_A": [["Mo", 2.48]], "Mo_at_the_top": {"height_A": 0.19, "neighbours_A": {"Mo": [2.56, 2.56]}, "next_atom_beyond_those_A": 2.84, "Voronoi_volume_A3": 20.0, "Bader_charge_e": 0.16}, "top_over_its_two_ends_eV": {"r²SCAN": [1.86, 1.03]}, "top_over_the_lowest_form_eV": {"r²SCAN": 1.87}}, {"hop": 4, "between_forms": ["E", "G"], "atoms_that_move_A": [["Mo", 2.68]], "Mo_at_the_top": {"height_A": 0.73, "neighbours_A": {"Mo": [2.47, 2.58, 2.62, 2.78, 2.81, 2.98]}, "next_atom_beyond_those_A": 3.2, "Voronoi_volume_A3": 19.5, "Bader_charge_e": 0.09}, "top_over_its_two_ends_eV": {"r²SCAN": [1.43, 1.11]}, "top_over_the_lowest_form_eV": {"r²SCAN": 2.07}}], "lowest_route_along_[1-10]": {"hops_in_a_repeat": 18, "repeat_A": {"[1-10]": 4.46, "[11-1]": 0.0}, "highest_hop": 4, "migration_barrier_eV": {"r²SCAN": 2.07, "PBEsol": 1.94, "RPBE": 1.88}}, "lowest_route_along_[11-1]": {"hops_in_a_repeat": 5, "repeat_A": {"[1-10]": 0.0, "[11-1]": 2.73}, "highest_hop": 3, "migration_barrier_eV": {"r²SCAN": 1.87, "PBEsol": 1.69, "RPBE": 1.68}}}, {"defect": "Te as an interstitial, or on a site beside an interstitial Mo atom", "not_calculated": "The learned potential put this defect's forms, and any routes that it found, over 1 eV above another's."}], "result": {"in the perfect crystal": {"carried_in_r²SCAN_by": "Te in place of Mo, with one Mo vacancy", "activation_energy_eV": {"r²SCAN": 4.08, "PBEsol": 3.94, "RPBE": 3.65}}, "along [1-10]": {"carried_in_r²SCAN_by": "Te in place of Mo, with one Mo vacancy", "activation_energy_eV": {"r²SCAN": 3.9, "PBEsol": 3.83, "RPBE": 3.53}}, "along [11-1]": {"carried_in_r²SCAN_by": "Te in place of Mo, with one Mo vacancy", "activation_energy_eV": {"r²SCAN": 3.71, "PBEsol": 3.58, "RPBE": 3.33}}, "segregation_energy_eV_negative_if_bound": {"r²SCAN": -0.42, "PBEsol": -0.38, "RPBE": -0.41}, "easiest_top_over_the_lowest_state_in_the_perfect_crystal_eV": {"r²SCAN": 3.28, "PBEsol": 3.2, "RPBE": 2.93}, "easiest_direction_less_the_perfect_crystal_eV": {"r²SCAN": -0.37, "PBEsol": -0.36, "RPBE": -0.32}, "agreement": "The methods agree on the sign. In r²SCAN, PBEsol and RPBE the activation energy is lower along the boundary. They span 0.05 eV, or 14% of the largest.", "with_the_segregation_energy_counted": {"about": "That difference plus the segregation energy is the change in the activation energy of the flux of Te, while it's dilute and in equilibrium with the perfect crystal. A strongly bound one soon fills its sites, and then gains less.", "easiest_direction_less_the_perfect_crystal_eV": {"r²SCAN": -0.8, "PBEsol": -0.74, "RPBE": -0.72}, "agreement": "The methods agree on the sign. In r²SCAN, PBEsol and RPBE that flux has a lower activation energy along the boundary. They span 0.08 eV, or 10% of the largest."}, "log10_rates": {"about": "The common logarithm of (kT/h) exp(−E/kT), per second, with that activation energy as E. The prefactor is assumed, and entropies and correlation are left out, so it may be off by a few powers of ten.", "at_100_C": {"easiest direction": {"r²SCAN": -37.2, "PBEsol": -35.5, "RPBE": -32.1, "spread": 5.1}, "perfect crystal": {"r²SCAN": -42.2, "PBEsol": -40.3, "RPBE": -36.4, "spread": 5.8}}, "at_400_C": {"easiest direction": {"r²SCAN": -14.6, "PBEsol": -13.7, "RPBE": -11.8, "spread": 2.8}, "perfect crystal": {"r²SCAN": -17.4, "PBEsol": -16.4, "RPBE": -14.2, "spread": 3.2}}}}, "structures": {"of": "Te in place of Mo, with one Mo vacancy, at the boundary, relaxed in r²SCAN", "cell_A": [[8.9117, 0.0, 0.0], [4.4559, 8.186, 0.0], [0.0, 0.0, 25.8702]], "boundary_at_z_A": 12.94, "symbols": "Mo Mo Mo Mo Mo Mo Mo Mo Mo Mo Mo Mo Mo Mo Mo Mo Mo Mo Mo Mo Mo Mo Mo Mo Mo Mo Mo Mo Mo Mo Mo Mo Mo Mo Mo Mo Mo Mo Mo Mo Mo Mo Mo Mo Mo Mo Mo Mo Mo Mo Mo Mo Mo Mo Mo Mo Mo Mo Mo Mo Mo Mo Mo Mo Mo Mo Mo Mo Mo Mo Mo Mo Mo Mo Mo Mo Mo Mo Mo Mo Mo Mo Mo Mo Mo Mo Mo Mo Mo Mo Mo Mo Mo Mo Mo Mo Mo Mo Mo Mo Mo Mo Mo Mo Mo Mo Mo Mo Mo Mo Mo Mo Mo Mo Mo Mo Mo Mo Te", "lowest_form_A": [[2.23, 0.47, 0.0], [0.0, 2.27, 1.36], [0.0, 2.27, 24.51], [6.68, 0.47, 0.0], [4.46, 2.27, 1.36], [4.46, 2.27, 24.51], [6.68, 3.2, 0.0], [4.46, 5.0, 1.36], [4.46, 5.0, 24.51], [6.68, 5.92, 0.0], [4.46, 7.73, 1.36], [4.46, 7.73, 24.51], [11.14, 3.2, 0.0], [8.91, 5.0, 1.36], [8.91, 5.0, 24.51], [11.14, 5.92, 0.0], [8.91, 7.73, 1.36], [8.91, 7.73, 24.51], [2.23, 1.37, 2.61], [-0.0, 0.44, 3.9], [2.22, 2.27, 5.18], [-0.0, 1.37, 6.48], [2.24, 0.44, 7.75], [-0.0, 2.26, 9.02], [2.28, 1.36, 10.3], [2.3, 2.31, 12.99], [-0.01, 0.43, 14.3], [2.22, 1.38, 15.55], [-0.0, 2.29, 16.8], [2.22, 0.47, 18.11], [-0.0, 1.37, 19.4], [2.22, 2.28, 20.69], [-0.0, 0.45, 21.97], [2.23, 1.38, 23.26], [6.68, 1.37, 2.61], [4.45, 0.44, 3.9], [6.68, 2.27, 5.18], [4.45, 1.35, 6.47], [6.67, 0.44, 7.75], [4.45, 2.26, 9.03], [6.62, 1.36, 10.3], [4.45, 0.39, 11.59], [6.6, 2.31, 12.98], [4.45, 0.48, 14.3], [6.68, 1.38, 15.55], [4.45, 2.29, 16.83], [6.68, 0.47, 18.11], [4.45, 1.38, 19.4], [6.68, 2.28, 20.69], [4.45, 0.45, 21.97], [6.68, 1.38, 23.26], [6.68, 4.1, 2.62], [4.46, 3.17, 3.9], [6.68, 5.0, 5.18], [4.45, 4.08, 6.49], [6.68, 3.19, 7.76], [4.45, 4.99, 9.05], [6.68, 4.08, 10.33], [4.45, 3.24, 11.57], [6.66, 5.03, 12.92], [4.45, 3.2, 14.29], [6.69, 4.11, 15.55], [4.45, 5.01, 16.83], [6.68, 3.2, 18.11], [4.45, 4.1, 19.4], [6.68, 5.0, 20.69], [4.45, 3.18, 21.97], [6.68, 4.1, 23.26], [6.68, 6.83, 2.61], [4.45, 5.9, 3.9], [6.68, 7.73, 5.18], [4.46, 6.82, 6.5], [6.7, 5.9, 7.76], [4.45, 7.72, 9.03], [6.66, 6.79, 10.32], [4.45, 5.94, 11.56], [6.67, 7.72, 12.93], [4.45, 5.91, 14.3], [6.68, 6.83, 15.54], [4.45, 7.74, 16.83], [6.68, 5.93, 18.11], [4.45, 6.83, 19.4], [6.68, 7.74, 20.69], [4.45, 5.91, 21.97], [6.68, 6.83, 23.26], [11.14, 4.1, 2.62], [8.91, 3.17, 3.91], [11.14, 5.0, 5.18], [8.91, 4.08, 6.47], [11.14, 3.19, 7.76], [8.91, 4.98, 9.09], [11.14, 4.08, 10.33], [11.15, 5.03, 12.92], [8.91, 3.24, 14.17], [11.12, 4.11, 15.55], [8.91, 5.01, 16.8], [11.13, 3.2, 18.11], [8.91, 4.1, 19.39], [11.14, 5.01, 20.69], [8.91, 3.18, 21.97], [11.14, 4.1, 23.26], [11.14, 6.83, 2.61], [8.91, 5.9, 3.9], [11.14, 7.73, 5.18], [8.91, 6.8, 6.48], [11.12, 5.91, 7.76], [8.91, 7.72, 9.04], [11.16, 6.79, 10.33], [8.91, 5.87, 11.56], [11.14, 7.72, 12.93], [8.91, 5.96, 14.27], [11.13, 6.83, 15.54], [8.91, 7.76, 16.82], [11.13, 5.93, 18.11], [8.91, 6.82, 19.39], [11.14, 7.74, 20.69], [8.91, 5.91, 21.97], [11.14, 6.83, 23.26], [-0.0, 1.35, 11.76]], "top_of_the_easiest_route_A": [[2.23, 0.47, 0.0], [0.0, 2.27, 1.36], [0.0, 2.27, 24.51], [6.68, 0.47, 0.0], [4.46, 2.27, 1.36], [4.46, 2.27, 24.51], [6.68, 3.2, 0.0], [4.46, 5.0, 1.36], [4.46, 5.0, 24.51], [6.68, 5.92, 0.0], [4.46, 7.73, 1.36], [4.46, 7.73, 24.51], [11.14, 3.2, 0.0], [8.91, 5.0, 1.36], [8.91, 5.0, 24.51], [11.14, 5.92, 0.0], [8.91, 7.73, 1.36], [8.91, 7.73, 24.51], [2.23, 1.38, 2.62], [-0.0, 0.46, 3.91], [2.23, 2.29, 5.19], [-0.0, 1.39, 6.46], [2.24, 0.49, 7.76], [-0.0, 2.34, 9.04], [2.26, 1.4, 10.3], [2.26, 2.23, 12.97], [-0.0, 0.41, 14.32], [2.23, 1.33, 15.56], [-0.0, 2.26, 16.82], [2.22, 0.44, 18.11], [-0.0, 1.34, 19.39], [2.23, 2.26, 20.69], [-0.0, 0.44, 21.97], [2.23, 1.37, 23.26], [6.68, 1.38, 2.62], [4.46, 0.46, 3.9], [6.68, 2.29, 5.19], [4.45, 1.38, 6.48], [6.67, 0.48, 7.76], [4.46, 2.31, 9.04], [6.64, 1.4, 10.3], [4.45, 0.5, 11.56], [6.65, 2.23, 12.97], [4.45, 0.42, 14.3], [6.67, 1.33, 15.56], [4.45, 2.25, 16.83], [6.69, 0.44, 18.11], [4.45, 1.35, 19.39], [6.68, 2.26, 20.69], [4.45, 0.44, 21.97], [6.68, 1.37, 23.26], [6.68, 4.11, 2.61], [4.46, 3.18, 3.9], [6.68, 5.02, 5.19], [4.46, 4.12, 6.49], [6.68, 3.22, 7.76], [4.45, 5.03, 9.09], [6.64, 4.13, 10.36], [4.45, 3.24, 11.6], [6.75, 4.88, 12.97], [4.45, 3.2, 14.28], [6.66, 4.07, 15.56], [4.45, 4.98, 16.82], [6.68, 3.17, 18.11], [4.46, 4.08, 19.39], [6.68, 4.99, 20.69], [4.45, 3.16, 21.97], [6.68, 4.1, 23.26], [6.68, 6.84, 2.62], [4.45, 5.91, 3.9], [6.68, 7.74, 5.19], [4.46, 6.84, 6.47], [6.69, 5.94, 7.78], [4.45, 7.74, 8.99], [6.66, 6.81, 10.38], [6.79, 7.67, 12.98], [4.45, 5.98, 12.74], [6.65, 6.77, 15.52], [4.45, 7.69, 16.8], [6.68, 5.91, 18.1], [4.46, 6.81, 19.4], [6.68, 7.72, 20.69], [4.45, 5.89, 21.96], [6.68, 6.82, 23.26], [11.14, 4.11, 2.62], [8.91, 3.19, 3.9], [11.14, 5.02, 5.19], [8.91, 4.11, 6.49], [11.14, 3.22, 7.76], [8.91, 5.06, 9.07], [11.18, 4.13, 10.37], [8.91, 3.23, 11.56], [11.06, 4.88, 12.98], [8.91, 3.16, 14.31], [11.16, 4.07, 15.56], [8.91, 4.98, 16.83], [11.14, 3.17, 18.11], [8.91, 4.08, 19.4], [11.14, 4.99, 20.69], [8.91, 3.17, 21.97], [11.14, 4.1, 23.26], [11.14, 6.84, 2.62], [8.91, 5.91, 3.91], [11.14, 7.74, 5.19], [8.91, 6.84, 6.48], [11.14, 5.94, 7.78], [8.91, 7.75, 9.06], [11.16, 6.81, 10.38], [8.91, 5.92, 11.57], [11.03, 7.67, 12.98], [8.91, 5.89, 14.33], [11.17, 6.77, 15.52], [8.91, 7.71, 16.83], [11.14, 5.9, 18.1], [8.91, 6.8, 19.39], [11.14, 7.72, 20.69], [8.91, 5.9, 21.97], [11.14, 6.82, 23.26], [-0.0, 0.39, 11.59]]}, "run_times": ["search for forms and paths on the learned potential PET-MAD, 14 runs (119 to 129 atoms): 2 to 4,151 s each on 8 vCPUs (AMD EPYC 9755).", "search for forms and paths on the learned potential PET-MAD, 2 runs (119 to 121 atoms): 639 to 5,554 s each on 16 vCPUs (AMD EPYC 9755, Intel Xeon 6975P-C).", "force constants on the learned potential PET-MAD, from which DFT's optimiser starts, 9 runs (119 to 120 atoms): 43 to 207 s each on 8 vCPUs (AMD EPYC 9755).", "r²SCAN relaxations of forms, paths and saddles in the DFT code, 10 runs (119 to 120 atoms): 26 to 131 s each on one H100.", "r²SCAN single point, with a search for lower electronic states, in the DFT code, 18 runs (119 to 128 atoms): 32 to 54 s each on one H100.", "PBEsol stresses of the perfect crystal, for its lattice, in the DFT code (1 atoms): 5 s on 16 vCPUs (AMD EPYC).", "PBEsol single point, with a search for lower electronic states, in the DFT code, 9 runs (119 to 128 atoms): 19 to 24 s each on one H100.", "RPBE stresses of the perfect crystal, for its lattice, in the DFT code (1 atoms): 4 s on 16 vCPUs (AMD EPYC).", "RPBE single point, with a search for lower electronic states, in the DFT code, 9 runs (119 to 128 atoms): 16 to 24 s each on one H100.", "r²SCAN single point, with a search for lower electronic states, in the DFT code (120 atoms): 39 s on one H200.", "PBEsol single point, with a search for lower electronic states, in the DFT code (120 atoms): 22 s on one H200.", "RPBE single point, with a search for lower electronic states, in the DFT code (120 atoms): 23 s on one H200.", "r²SCAN relaxations of forms, paths and saddles in the DFT code, 5 runs (127 to 128 atoms): 439 to 1,162 s each on 8 vCPUs (AMD EPYC 9755).", "r²SCAN single point, with a search for lower electronic states, in the DFT code (128 atoms): 265 s on 16 vCPUs (AMD EPYC).", "PBEsol single point, with a search for lower electronic states, in the DFT code (128 atoms): 143 s on 16 vCPUs (AMD EPYC).", "RPBE single point, with a search for lower electronic states, in the DFT code (128 atoms): 108 s on 16 vCPUs (AMD EPYC)."]}